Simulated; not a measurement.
{"formula": "RbLiWS4", "space_group": "P2_1/m", "property": "effective masses", "method": {"name": "r²SCAN+rVV10 without spin–orbit coupling or phonons, as the bare bands' conductivity masses, averaged over each edge's carriers at 300 K", "program": "The DFT code and BoltzTraP2 26.3.1", "known_error": "In our tests against HSE06 with spin–orbit coupling, r²SCAN's mean masses were 8% off for the electrons of 12 semiconductors and 13% off for the holes of nine, which were mostly too light."}, "notes": ["A carrier's mass is the harmonic mean over directions.", "The distance to the next band is the least at one k-point, among the states within 0.1 eV of the edge.", "Coordinates of k are in the reciprocal axes of the conventional cell.", "The remaining notes are on the crystal's structure and ground state.", "The gap in r²SCAN+rVV10 is typically 20 to 30% too narrow, by our tests."], "values": {"electron_mass_mₑ": 1.5, "electron_masses_by_direction_mₑ": {"along b": 1.0, "at 2° from a": 1.1, "at 2° from the normal to the ab plane": 15}, "electron_density_of_states_mass_mₑ": 2.0, "effective_density_of_conduction_states_at_300_K_per_cm3": 6.8e+19, "conduction_bottom_at": "zone-boundary point k = (0, 0, 0.5)", "distance_to_the_next_conduction_band_eV": 0.17, "hole_mass_mₑ": 1.7, "hole_masses_by_direction_mₑ": {"along b": 0.64, "at 13° from the normal to the bc plane": 5.0, "at 13° from c": 15}, "hole_density_of_states_mass_mₑ": 2.6, "effective_density_of_valence_states_at_300_K_per_cm3": 1.1e+20, "valence_top_at": "zone-boundary point k = (0.5, 0, −0.5)", "distance_to_the_next_valence_band_eV": 0.3}, "structure": {"cell": {"a": 5.948, "b": 7.147, "c": 9.2, "beta": 108.26}, "sites": [["Rb", "2e", 0.2015, 0.25, 0.3942], ["Li", "2e", 0.1893, 0.25, 0.8479], ["W", "2e", 0.6646, 0.25, 0.7992], ["S", "2e", 0.8295, 0.25, 0.6144], ["S", "2e", 0.9455, 0.25, 1.0184], ["S", "4f", 0.4388, 0.0035, 0.7808]], "relaxed_in": "r²SCAN+rVV10", "starting_structure": "a calculated one from the Alexandria database"}, "ground_state": {"method": "r²SCAN+rVV10", "program": "dft", "energy_above_hull_meV_per_atom": 62, "magnetic_order": "none"}, "run_times": {"this_property": ["r²SCAN+rVV10 single point with band energies, 5 runs (14 atoms, 24 k-points): from 10 s (bands at 52 k-points) to 35 s (bands at 320 k-points) on 16 vCPUs (Intel Xeon), summing to 98 s.", "BoltzTraP2, band interpolation and Boltzmann transport (14 atoms, 7 bands, 510 irreducible k-points): 6 s on 4 vCPUs (AMD EPYC).", "Together these used 27 vCPU-minutes."]}}